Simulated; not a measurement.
{"formula": "LiMoFeAl", "space_group": "F-43m", "property": "relaxed structure and formation energy", "method": {"name": "r²SCAN", "program": "dft", "known_error": "On alloys and other crystals with few anions or none in our tests, it missed measured formation enthalpies by 0.05 eV per atom and volumes by 1.5% on average. Its competing phases and elements may have used any of our builds. Put on one zero, their energies agreed within 0.13 meV per atom in nine of ten, but about one magnetic run in fifty ended in another state."}, "notes": ["A learned potential took the relaxation's first steps, and DFT finished it. No distortion of lower symmetry was looked for, except any that an order of spins or orbitals brings, so the crystal may be unstable against one.", "The hull is built from a list of measured and predicted phases of these elements, in the same method. Most of those were relaxed by a learned potential and then loosely by DFT, which in a few left the potential's cell as it was.", "In our tests the cohesive energies of 22 transition metals missed by 0.4 eV per atom on average, and a compound carries its elements' errors in proportion.", "The states at the Fermi level are averaged over about 0.1 eV.", "Our list of phases has no other structure of this formula, so none was compared.", "r²SCAN puts the magnetic metals Cr, Fe and Co too low in energy beside many of their compounds, so one that has been made can seem unstable, most of all where that element is among its competing phases. In our tests, the formation energies of CoSb, Co₂P, Zr₂Co, HfCo₂, FeGe, FeSi and Cr₃Si lay about 0.1 to 0.2 eV per atom above measured ones, but those of Pt's alloys with Cr or Fe (CrPt₃, FePt, FePt₃ and Fe₃Pt) lay about as far below."], "values": {"formation_energy_eV_per_atom": -0.044, "energy_above_hull_meV_per_atom": 148, "cohesive_energy_eV_per_atom": 3.91, "band_gap_eV": 0.0, "states_at_fermi_level_per_eV_per_atom": 0.04, "unenhanced_sommerfeld_coefficient_mJ_per_K2_per_mol_of_atoms": 0.11, "density_g_per_cm3": 6.29, "volume_Å3_per_atom": 12.26, "magnetic_order": "none", "dimensions_of_bonding": 3, "is_polar": false, "nearest_neighbours_Å": {"Li–Al": 2.52, "Li–Mo": 2.52, "Mo–Fe": 2.52}, "neighbours": {"Li": "4 Mo at 2.52 Å, 4 Al at 2.52 Å and 6 Fe at 2.90 Å", "Mo": "4 Fe at 2.52 Å, 4 Li at 2.52 Å and 6 Al at 2.90 Å", "Fe": "4 Mo at 2.52 Å, 4 Al at 2.52 Å and 6 Li at 2.90 Å", "Al": "4 Li at 2.52 Å, 4 Fe at 2.52 Å and 6 Mo at 2.90 Å"}, "lowest_mixture_of_other_formulas": [{"formula": "Fe2Al", "space_group": "P-3m1", "share_of_atoms": 0.375, "formation_energy_eV_per_atom": -0.227, "structure_is_from": "Alexandria"}, {"formula": "Mo3Al", "space_group": "Pm-3n", "share_of_atoms": 0.333, "formation_energy_eV_per_atom": -0.257, "structure_is_from": "the Materials Project"}, {"formula": "Li", "share_of_atoms": 0.156}, {"formula": "Li9Al4", "space_group": "C2/m", "share_of_atoms": 0.135, "formation_energy_eV_per_atom": -0.156, "structure_is_from": "the Materials Project"}], "energy_above_that_mixture_meV_per_atom": 148}, "structure": {"cell": {"a": 5.81}, "sites": [["Li", "4a", 0, 0, 0], ["Mo", "4c", 0.25, 0.25, 0.25], ["Fe", "4b", 0.5, 0.5, 0.5], ["Al", "4d", 0.75, 0.75, 0.75]], "relaxed_in": "r²SCAN", "before_relaxation": {"source": "a calculated one from the Open Quantum Materials Database", "space_group": "F-43m", "cell": {"a": 5.836}, "sites": [["Li", "4a", 0, 0, 0], ["Mo", "4c", 0.25, 0.25, 0.25], ["Fe", "4b", 0.5, 0.5, 0.5], ["Al", "4d", 0.75, 0.75, 0.75]]}}, "notes_on_the_results": {"notes": ["The formation energy is relative to bcc Li, bcc Mo, ferromagnetic bcc Fe and fcc Al.", "No lower state came from starting with parallel or opposed spins.", "It has no gap, as the valence and conduction bands overlap, by at least 0.37 eV."]}, "run_times": {"relaxation_and_ground_state": ["The learned potential PET-OMat, first guess at the structure, which DFT may not use (4 atoms): 14 s on 4 vCPUs (Intel Xeon).", "r²SCAN single point, 6 runs: from 5 s (4 atoms, 1,024 k-points, light settings) to 22 s (8 atoms, 512 k-points, spin-polarised, light settings) on 4 vCPUs (Intel Xeon), summing to 71 s.", "r²SCAN relaxation, 2 runs (4 atoms): 10 s (9×9×9 k-mesh, 5 steps) and 14 s (16×16×16 k-mesh, 2 steps) on 4 vCPUs (Intel Xeon).", "r²SCAN relaxation, 4 runs (8 atoms, spin-polarised): from 8 s (360 k-points, 6 steps) to 24 s (392 k-points, 8 steps) on 16 vCPUs, summing to 71 s.", "r²SCAN single point, 2 runs (4 atoms, spin-polarised, light settings): 14 s (9×9×9 k-mesh) and 18 s (1,024 k-points) on 4 vCPUs (Intel Xeon).", "r²SCAN single point with band energies, 3 runs (4 atoms, 1,024 k-points): from 7 s (bands at 22 k-points) to 15 s (bands at 467 k-points) on 4 vCPUs (Intel Xeon), summing to 33 s.", "Together these used 31 vCPU-minutes."]}}